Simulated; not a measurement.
{"molecule": "IrHF", "what": "The cross section and rate for the ionisation of fluorohydridoiridium by electrons, with its polarisability, in the gas", "formula": "HFIr", "about": "Each species is calculated as one molecule in vacuum, in its lowest form found. Molecules are chosen to fill series, and some have never been made.", "series": ["The ions of MHF, in the gas", "The ions of IrFX, in the gas", "The ions of IrHX, in the gas", "The ions of IrHₙF, in the gas", "The ions of IrH₂₋ₙFₙ, in the gas", "The ions of IrHFₙ, in the gas"], "method": {"structure": "The lowest form found of the neutral, a doublet, from starts that the learned potential OrbMol-v2 proposed. It was relaxed in ωB97X-D3(BJ), in PySCF.", "cross_section": "The binary-encounter-Bethe (BEB) model of Kim and Rudd (Phys. Rev. A 50, 3954), a formula with no fitted constant, on the binding and kinetic energies of Hartree–Fock orbitals from PySCF 2.15.1. Those are in def2-TZVP. The level with the largest share (94%) of the orbital that ωB97X-D3(BJ)'s ion lacks is moved to ωB97M-V's vertical ionisation energy, as is any that lies above that, and the others keep Hartree–Fock's energies, which are often too deep. The rates depend strongly on those levels, so they're rougher than the peak. It's the total over all the ions that a collision gives, but leaves out excitation followed by autoionisation. Orbitals of like energies are listed together. Atoms beyond Ne have that basis uncontracted, and SBKJC core potentials, after Huo and Kim (Chem. Phys. Lett. 319, 576). Ionisation from those cores is left out.", "on_G₀W₀'s_levels": "The same sum, on ωB97X-D3(BJ)'s orbitals in that basis, with their binding energies from PySCF's G₀W₀ (density-fitted, by analytic continuation), and with no level moved. Each estimates a band of the photoelectron spectrum, without spin–orbit coupling, though beyond about 20 eV a real band often breaks up into satellites. Levels that DFT puts deeper than 40 eV only keep DFT's energies, and are marked so. A level's make-up is Löwdin's, in the free atoms' orbitals. Each spin has levels of its own, which only roughly stand for the ion's multiplets.", "dipole_and_polarisability": "ωB97M-V without its VV10 term, in PySCF, with all electrons in x2c-TZVPPall and diffuse functions. The polarisability is the electronic part alone, from the dipole in small static fields."}, "checks_against_measurements": ["On 1 measured peak cross section of a transition metal's compound, BEB on Hartree–Fock's levels is off by 0.30 Å² (2.0%), but that is too few to judge. BEB on G₀W₀'s levels is off by 9.7%.", "The rates, and the cross sections away from the peak, aren't checked.", "On 23 measured first photoelectron bands of transition metals' compounds (mostly closed shells), G₀W₀ is off by a mean of 0.25 eV (2.6%) and at most 0.7 eV, which passes the limit of 5% that was set beforehand. Their deeper levels aren't checked.", "On 16 measured polarisabilities (of hydrides, halides, three metallocenes and OsO4), ωB97M-V is off by a mean of 0.31 Å³ (3.6%), which passes the limit of 6% that was set beforehand, as do its trends. It had no case like this one, so this counts as unchecked."], "doubts": ["Some of these results are doubtful; see the notes after them."], "vertical_ionisation_energy_eV": {"ωB97M-V": 9.54, "PBE0-D3(BJ)": 9.5, "r²SCAN-D4": 9.44, "B2GP-PLYP-D3(BJ)": 9.57, "CCSD(T)": 9.53}, "Hartree–Fock_orbitals_[binding_eV,kinetic_eV,electrons]": [[11.0, 47.3, 1], [11.0, 65.5, 2, "moved to the ionisation energy"], [11.5, 58.9, 1], [11.5, 68.2, 1], [12.1, 58.3, 2], [13.8, 27.1, 1], [14.2, 40.0, 1], [16.1, 76.6, 2], [16.4, 75.6, 3], [16.8, 77.0, 1], [40.2, 105.7, 2], [65.9, 60.5, 2], [67.3, 60.1, 3], [68.2, 59.5, 1], [114.4, 45.6, 2], [713.3, 1013.4, 2]], "BEB_cross_section_Å²": {"10 eV": 0.0399, "12 eV": 0.301, "15 eV": 1.11, "20 eV": 2.7, "30 eV": 4.93, "50 eV": 6.77, "70 eV": 7.28, "100 eV": 7.3, "200 eV": 6.14, "500 eV": 3.81, "1000 eV": 2.37}, "its_peak": {"eV": 84, "Å²": 7.36}, "BEB_rate_coefficient_for_Maxwellian_electrons_m³_per_s": {"kT = 2 eV": {"value": 1.8e-16, "with_the_methods'_highest_and_lowest_ionisation_energies": [1.8e-16, 1.9e-16]}, "kT = 3 eV": {"value": 1.5e-15, "with_the_methods'_highest_and_lowest_ionisation_energies": [1.5e-15, 1.5e-15]}, "kT = 5 eV": {"value": 9.7e-15, "with_the_methods'_highest_and_lowest_ionisation_energies": [9.7e-15, 9.8e-15]}, "kT = 10 eV": {"value": 5e-14, "with_the_methods'_highest_and_lowest_ionisation_energies": [5e-14, 5e-14]}}, "on_G₀W₀'s_levels": {"G₀W₀_levels_[binding_eV,kinetic_eV,electrons,make-up]": [[9.4, 65.1, 2, "80% Ir 5d"], [9.8, 58.8, 2, "84% Ir 5d"], [9.8, 68.5, 1, "79% Ir 5d, 20% F 2p"], [10.4, 57.3, 1, "99% Ir 5d"], [10.6, 50.0, 1, "74% Ir 5d"], [13.4, 39.2, 1, "44% H 1s, 22% Ir 5d"], [13.5, 44.3, 1, "37% H 1s, 29% Ir 5d"], [14.2, 65.3, 2, "60% F 2p, 30% Ir 5d"], [14.2, 75.2, 2, "80% F 2p"], [15.1, 78.8, 2, "78% F 2p"], [34.7, 107.1, 2, "94% F 2s"], [59.6, 60.6, 4, "99% Ir 5p", "DFT's"], [60.3, 60.5, 2, "100% Ir 5p", "DFT's"], [103.0, 46.7, 2, "99% Ir 5s", "DFT's"], [672.4, 1012.9, 2, "100% F 1s", "DFT's"]], "BEB_cross_section_Å²": {"10 eV": 0.0842, "12 eV": 0.685, "15 eV": 1.74, "20 eV": 3.68, "30 eV": 6.12, "50 eV": 8.05, "70 eV": 8.56, "100 eV": 8.49, "200 eV": 7.06, "500 eV": 4.33, "1000 eV": 2.68}, "its_peak": {"eV": 80, "Å²": 8.6}, "BEB_rate_coefficient_for_Maxwellian_electrons_m³_per_s": {"kT = 2 eV": 3.2e-16, "kT = 3 eV": 2.3e-15, "kT = 5 eV": 1.4e-14, "kT = 10 eV": 6.4e-14}, "agreement": "Its first level, at 9.31 eV, is 3% below ωB97M-V's vertical ionisation energy. Its peak is 17% above that on Hartree–Fock's levels, and its rate at kT = 3 eV is 57% above theirs."}, "in_ωB97M-V": {"dipole_moment_D": 3.18, "mean_polarisability_Å³": 5.71}, "atoms_in_ωB97X-D3(BJ)_Å": "Ir 0.000 0.000 0.000; H 1.455 0.427 -0.303; F -1.092 0.732 -1.348", "notes_on_the_results": {"doubts": ["The quartet of IrHF lies too close to its doublet to be sure of its spin."]}, "run_times": ["ωB97X-D3(BJ) relaxations of a neutral species, with its vibrations, and its single points in four functionals and with spin–orbit coupling, and its ions at that structure, its Hartree–Fock orbitals and its dipole in small fields, in PySCF (3 atoms): 491 s on 4 vCPUs (AMD EPYC).", "ωB97X-D3(BJ) single points of a neutral and its cation, with the neutral's Hartree–Fock orbitals and G0W0 levels, in PySCF (3 atoms): 15 s on 4 vCPUs (AMD EPYC)."]}